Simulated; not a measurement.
{"formula": "CuScO2", "space_group": "R-3m", "property": "point defect", "of": {"defect": "Sc vacancy"}, "method": {"name": "HSE06 supercell at one k-point, with the atoms held where r²SCAN left them after a search in PBEsol, and corrected for its size", "program": "VASP 6.6.1, with our DFT code for the band gap and the permittivities, and pydefect 0.10.1 for the correction", "known_error": "This sort of defect wasn't checked systematically, but donors' levels deeper than 0.1 eV were 0.3 eV from measured ones on average, and anion vacancies' 0.5 eV; it binds localised holes less deeply than our study in r²SCAN, by up to 2 eV in the widest gaps."}, "notes": ["Charges from +1 to −3 were calculated, in a supercell of 60 atoms whose images lie 9.6 Å apart. There, at one mean-value k-point, away from Γ, VASP relaxed 20 defect structures with PBEsol, and then, with r²SCAN, the best at each charge that the defect held. A relaxation stops, often at its first step in the second functional, once it is predicted to gain under 4 meV more in the first or 8 meV in the second, and that gain is counted. One that runs out of steps may have up to 50 meV left. The size correction (after Kumagai and Oba) uses a static permittivity of 8.0 to 14.8 by axis.", "At a charge of −1 or above, the vacancy's holes can bond the anions around it in many ways. So further starting structures brought those anions together, or moved one towards the empty site. The most promising new structures, if any, were also relaxed in r²SCAN, and count where it finds them clearly lower. A still lower one isn't ruled out.", "The remaining notes are on the crystal's structure and ground state.", "r²SCAN binds monovalent Cu in oxides too weakly against divalent Cu and the metal, by about 0.1 eV for each Cu atom in our test against measurement. So it makes Cu₂O unstable against CuO and Cu, though the real one is stable.", "r²SCAN puts Cu's and Ag's filled d levels too high, so such a compound's gap is typically 0.8 to 1.5 eV too narrow, and can close."], "caution": "Some of these results are doubtful; see the notes after them.", "structure": {"cell": {"a": 3.216, "c": 17.031}, "sites": [["Cu", "3a", 0, 0, 0], ["Sc", "3b", 0, 0, 0.5], ["O", "6c", 0, 0, 0.107]], "relaxed_in": "r²SCAN", "starting_structure": "a measured one from the Crystallography Open Database"}, "values": {"host_band_gap_eV": 3.6, "stable_charges": null, "transition_levels": [{"charges": "0/-1", "above_valence_band_eV": null, "below_conduction_band_eV": null}, {"charges": "-1/-2", "above_valence_band_eV": null, "below_conduction_band_eV": null}, {"charges": "-2/-3", "above_valence_band_eV": 0.75, "below_conduction_band_eV": 2.85}]}, "ground_state": {"method": "r²SCAN", "program": "our DFT code", "energy_above_hull_meV_per_atom": 12, "magnetic_order": "none"}, "notes_on_the_results": {"notes": ["VASP then ran HSE06 on two of the defect's structures and on the perfect cell, with the atoms held. Those are the states that were stable in r²SCAN or might become so, and the hybrid hasn't tested any other charge. The valence-band top is the perfect cell's highest level, moved by r²SCAN's step from its k-point to the true top, and the gap of 3.6 eV is HSE06's by our DFT code.", "As the Fermi level rises through the gap, the defect's charge seems to go from 0 to −1, then −2, then −3. (0/−1) isn't settled: at a charge of 0, a further hole may well be held like the one before it, but this method can't show by how much. (−1/−2) isn't settled: at a charge of −1, a further hole may well be held like the one before it, but this method can't show by how much. (−2/−3) lies 0.75 eV above the valence-band top and 2.85 eV below the conduction-band bottom. It isn't known whether the defect can turn positive.", "Counting from the valence-band top, the study from r²SCAN's energies, in the same gap, has (0/−1) not settled; (−1/−2) not settled; (−2/−3) at 0.90 eV. That study's energy at a charge of −2 isn't plain r²SCAN's, whose self-interaction tends to spread a carrier. The trapped hole's energy is taken from its orbital, as calculated in the same structure without that carrier. Not all of that study's levels are settled.", "At a charge of −3, its 6 nearest O (at first 2.12 Å away) move about 0.25 Å outwards. At a charge of −2, with one unpaired electron and 40% of the atoms' spin on one Cu, its 6 nearest O (at first 2.12 Å away) move about 0.25 Å outwards.", "At a charge of −2, HSE06 leaves a force of 0.9 eV/Å, net of any in the perfect cell, on an atom, so that state might gain up to some tenths of an eV by relaxing. At a charge of −2 a carrier has a wide orbital, which in so small a cell gains up to 0.17 eV too much by exchange with itself, so it may be bound that much less. With self-interaction taken out, the study in r²SCAN traps a hole 0.90 eV from the valence-band top, at a charge of −2. Methods can differ by half an eV or more on such a carrier, even on one structure.", "The study in r²SCAN has these doubts, which the hybrid hasn't tested. With the Fermi level at the valence-band top, Cu on Sc's site and a distant vacancy of Cu together cost 2.0 eV less, so there this vacancy may turn into such a pair.", "HSE06 often makes so wide a gap too narrow, by a few tenths of an eV or, in the widest, by over 2 eV, so levels may lie further from one edge or both than is given, and one just inside the true gap may be missed."]}, "run_times": {"this_property": ["Our DFT code, r²SCAN single point (4 atoms, 196 k-points): 3 s on 4 vCPUs (AMD EPYC).", "Our DFT code, HSE06 single point with band energies, 2 runs (4 atoms, 196 k-points): 7 s (bands at 1 k-point) and 23 s (bands at 3 k-points) on 16 vCPUs (AMD EPYC).", "Our DFT code, r²SCAN single point with band energies (4 atoms, 432 k-points, bands at 4 k-points): 3 s on 4 vCPUs (AMD EPYC).", "Our DFT code, r²SCAN DFPT Γ-point phonons, permittivity and Born charges with their ground state (4 atoms, 338 k-points, further k-points of its own for the field's response): 13 s on 4 vCPUs (AMD EPYC).", "pydefect, finite-size charge corrections, 28 runs: 2 to 4 s each on 4 vCPUs, summing to 65 s.", "Its runs, timed or not, include those on the perfect crystal, and the semilocal search for the defect's structures."]}}